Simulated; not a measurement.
{"material": "amorphous Ti₀.₇Si₀.₃O₂ on 4H-SiC", "family": "amorphous insulators on GaN and silicon carbide", "design": {"channel": "4H-SiC", "host": "Ti", "guest": "Si", "share": 0.3, "nitrogen": 0}, "what": "one periodic stack of amorphous Ti₀.₇Si₀.₃O₂ and 4H-SiC(0001), with two interfaces", "formula": "Ti23C120H24O78Si130", "method": "Quenched from the melt with the learned potential PET-MAD, and partly relaxed in r²SCAN with the channel's inner planes held. The barriers use this stack's line-up, HSE06 edges for the channel, and dielectric-dependent PBE0 edges for the vibrating glass. The channel is two mirrored halves, whose backs are capped with hydrogen and face each other across a gap.", "check_against_measurements": {"summary": "Barriers for holes were compared with 18 photoemission values from three groups, mostly of simple oxides on GaN. A change of insulator within one group's values was 0.63 eV off, against 1.03 eV for predicting no change, but among the metal oxides alone it was hardly better than predicting no change. Barriers for electrons failed the same check (1.6 eV off, no better than no change), and oxynitrides, the interface's own dipole and the other properties are unchecked.", "properties": {"barrier for holes": {"bar": "missed, with an error in a change of 0.63 eV, where 0.5 was allowed and predicting no change gives 1.03", "least_change_taken_as_resolved": "0.65 eV"}}, "failed": {"barrier for electrons": "an error in a change of 1.63 eV, against a bar of 0.50 and 1.60 for predicting no change"}}, "known_limit": "Against 12 measured cases on GaN and SiC, ten of this method's conduction edges were within about 0.8 eV, as often high as low. MgO's was about 3 eV too low, and that of an oxide of Al and Ti 1.5 eV too high. So a change in the barrier for electrons between insulators was no better than predicting none.", "caveats": ["By our own rule, a cell is partly crystallised if its cations' strongest Bragg peak is over half a perfect crystal's. Glassy ones have 0.15 to 0.4 of it, and some lie between.", "The hybrid's gaps of these glasses can miss those of real films by about 2 eV either way. Silica's is 9.9 eV against a measured 8.9 (Afanas'ev and Stesmans, 2000), and MgO's barriers on GaN are 2.3 eV for holes and 0.1 for electrons, against a measured 1.2 and 2.8 (Supardan and colleagues, 2019)."], "quench_ps": 13.8, "partly_crystallised": false, "strongest_bragg_peak_of_the_cations": 0.295, "barriers_ev": {"electrons": 0.405, "holes": 2.363}, "r2scan_gap_at_one_k_point_ev": 0.757, "largest_force_left_ev_angstrom": 0.061, "structure_from_learned_potential": {"lattice_angstrom": [[9.228, 5.328, 0.0], [-9.228, 5.328, 0.0], [0.0, 0.0, 46.619]], "sites_fractional": [["Si", 0.9977, 0.4989, 0.5881], ["Si", 0.1634, 0.8291, 0.589], ["Si", 0.9965, 0.9995, 0.5852], ["Si", 0.1616, 0.3276, 0.5886], ["Si", 0.328, 0.6632, 0.5889], ["Si", 0.3264, 0.1636, 0.5892], ["Si", 0.4975, 0.5023, 0.5875], ["Si", 0.6688, 0.834, 0.5887], ["Si", 0.4989, 0.9999, 0.5878], ["Si", 0.6638, 0.3304, 0.5872], ["Si", 0.832, 0.6686, 0.5885], ["Si", 0.827, 0.1649, 0.5882], ["C", 0.1641, 0.6649, 0.5742], ["C", 0.3299, 0.9979, 0.5757], ["C", 0.1648, 0.1657, 0.5734], ["C", 0.3276, 0.4972, 0.5749], ["C", 0.4978, 0.8304, 0.576], ["C", 0.4956, 0.3315, 0.5756], ["C", 0.6661, 0.6672, 0.5741], ["C", 0.8301, 0.001, 0.5737], ["C", 0.6636, 0.1649, 0.5729], ["C", 0.8312, 0.5003, 0.5753], ["C", 0.9996, 0.8322, 0.5742], ["C", 0.9963, 0.3312, 0.5753], ["Si", 0.1663, 0.6665, 0.534], ["Si", 0.3325, 0.9997, 0.5345], ["Si", 0.1669, 0.1669, 0.5335], ["Si", 0.3319, 0.4995, 0.5342], ["Si", 0.4996, 0.8326, 0.5345], ["Si", 0.4988, 0.3327, 0.5344], ["Si", 0.6668, 0.667, 0.5339], ["Si", 0.8323, 0.0003, 0.5336], ["Si", 0.6663, 0.1662, 0.5334], ["Si", 0.8331, 0.5003, 0.5342], ["Si", 0.0002, 0.8327, 0.5338], ["Si", 0.9993, 0.3328, 0.5343], ["C", 0.1667, 0.5, 0.5204], ["C", 0.3333, 0.8333, 0.5204], ["C", 0.1667, 1.0, 0.5204], ["C", 0.3333, 0.3333, 0.5204], ["C", 0.5, 0.6667, 0.5204], ["C", 0.5, 0.1667, 0.5204], ["C", 0.6667, 0.5, 0.5204], ["C", 0.8333, 0.8333, 0.5204], ["C", 0.6667, 1.0, 0.5204], ["C", 0.8333, 0.3333, 0.5204], ["C", 0.0, 0.6667, 0.5204], ["C", 0.0, 0.1667, 0.5204], ["Si", 0.1667, 0.5, 0.4798], ["Si", 0.3333, 0.8333, 0.4798], ["Si", 0.1667, 1.0, 0.4798], ["Si", 0.3333, 0.3333, 0.4798], ["Si", 0.5, 0.6667, 0.4798], ["Si", 0.5, 0.1667, 0.4798], ["Si", 0.6667, 0.5, 0.4798], ["Si", 0.8333, 0.8333, 0.4798], ["Si", 0.6667, 1.0, 0.4798], ["Si", 0.8333, 0.3333, 0.4798], ["Si", 0.0, 0.6667, 0.4798], ["Si", 0.0, 0.1667, 0.4798], ["C", 0.1667, 0.6667, 0.4663], ["C", 0.3333, 0.0, 0.4663], ["C", 0.1667, 0.1667, 0.4663], ["C", 0.3333, 0.5, 0.4663], ["C", 0.5, 0.8333, 0.4663], ["C", 0.5, 0.3333, 0.4663], ["C", 0.6667, 0.6667, 0.4663], ["C", 0.8333, 0.0, 0.4663], ["C", 0.6667, 0.1667, 0.4663], ["C", 0.8333, 0.5, 0.4663], ["C", 0.0, 0.8333, 0.4663], ["C", 0.0, 0.3333, 0.4663], ["Si", 0.1667, 0.6667, 0.4258], ["Si", 0.3333, 0.0, 0.4258], ["Si", 0.1667, 0.1667, 0.4258], ["Si", 0.3333, 0.5, 0.4258], ["Si", 0.5, 0.8333, 0.4258], ["Si", 0.5, 0.3333, 0.4258], ["Si", 0.6667, 0.6667, 0.4258], ["Si", 0.8333, 0.0, 0.4258], ["Si", 0.6667, 0.1667, 0.4258], ["Si", 0.8333, 0.5, 0.4258], ["Si", 0.0, 0.8333, 0.4258], ["Si", 0.0, 0.3333, 0.4258], ["C", 1.0, 0.5, 0.4124], ["C", 0.1667, 0.8333, 0.4124], ["C", 0.0, 0.0, 0.4124], ["C", 0.1667, 0.3333, 0.4124], ["C", 0.3333, 0.6667, 0.4124], ["C", 0.3333, 0.1667, 0.4124], ["C", 0.5, 0.5, 0.4124], ["C", 0.6667, 0.8333, 0.4124], ["C", 0.5, 1.0, 0.4124], ["C", 0.6667, 0.3333, 0.4124], ["C", 0.8333, 0.6667, 0.4124], ["C", 0.8333, 0.1667, 0.4124], ["Si", 1.0, 0.5, 0.3718], ["Si", 0.1667, 0.8333, 0.3718], ["Si", 0.0, 0.0, 0.3718], ["Si", 0.1667, 0.3333, 0.3718], ["Si", 0.3333, 0.6667, 0.3718], ["Si", 0.3333, 0.1667, 0.3718], ["Si", 0.5, 0.5, 0.3718], ["Si", 0.6667, 0.8333, 0.3718], ["Si", 0.5, 1.0, 0.3718], ["Si", 0.6667, 0.3333, 0.3718], ["Si", 0.8333, 0.6667, 0.3718], ["Si", 0.8333, 0.1667, 0.3718], ["C", 0.1667, 0.6667, 0.3583], ["C", 0.3333, 0.0, 0.3583], ["C", 0.1667, 0.1667, 0.3583], ["C", 0.3333, 0.5, 0.3583], ["C", 0.5, 0.8333, 0.3583], ["C", 0.5, 0.3333, 0.3583], ["C", 0.6667, 0.6667, 0.3583], ["C", 0.8333, 0.0, 0.3583], ["C", 0.6667, 0.1667, 0.3583], ["C", 0.8333, 0.5, 0.3583], ["C", 0.0, 0.8333, 0.3583], ["C", 0.0, 0.3333, 0.3583], ["H", 0.1667, 0.6667, 0.3353], ["H", 0.3333, 0.0, 0.3353], ["H", 0.1667, 0.1667, 0.3353], ["H", 0.3333, 0.5, 0.3353], ["H", 0.5, 0.8333, 0.3353], ["H", 0.5, 0.3333, 0.3353], ["H", 0.6667, 0.6667, 0.3353], ["H", 0.8333, 0.0, 0.3353], ["H", 0.6667, 0.1667, 0.3353], ["H", 0.8333, 0.5, 0.3353], ["H", 0.0, 0.8333, 0.3353], ["H", 0.0, 0.3333, 0.3353], ["Si", 0.0017, 0.5044, 0.0012], ["Si", 0.1681, 0.8392, 0.0023], ["Si", 0.9992, 0.0068, 0.9988], ["Si", 0.1615, 0.3404, 0.9988], ["Si", 0.3321, 0.6697, 0.0021], ["Si", 0.3363, 0.1735, 0.0008], ["Si", 0.4992, 0.5, 0.9995], ["Si", 0.6605, 0.8332, 0.9998], ["Si", 0.4987, 0.0004, 0.0002], ["Si", 0.6661, 0.3366, 0.0022], ["Si", 0.8325, 0.6735, 0.0002], ["Si", 0.8331, 0.1733, 0.9998], ["C", 0.1659, 0.67, 0.0147], ["C", 0.3351, 0.0052, 0.0137], ["C", 0.166, 0.1723, 0.0121], ["C", 0.3328, 0.502, 0.0128], ["C", 0.4986, 0.8357, 0.0146], ["C", 0.5007, 0.3375, 0.0151], ["C", 0.6646, 0.6691, 0.0131], ["C", 0.8302, 0.0023, 0.012], ["C", 0.6649, 0.1675, 0.0133], ["C", 0.8348, 0.5059, 0.0132], ["C", 0.9997, 0.8397, 0.0132], ["C", 0.997, 0.3367, 0.0145], ["Si", 0.1664, 0.6668, 0.0548], ["Si", 0.3342, 0.0012, 0.0543], ["Si", 0.1664, 0.1678, 0.0534], ["Si", 0.3333, 0.4998, 0.0537], ["Si", 0.5, 0.8338, 0.0545], ["Si", 0.4999, 0.3342, 0.0546], ["Si", 0.666, 0.6669, 0.0538], ["Si", 0.8328, 0.0004, 0.0534], ["Si", 0.6663, 0.1664, 0.0541], ["Si", 0.8337, 0.5012, 0.0541], ["Si", 0.9997, 0.8348, 0.054], ["Si", 0.9995, 0.3337, 0.0543], ["C", 0.1667, 0.5, 0.0674], ["C", 0.3333, 0.8333, 0.0674], ["C", 0.1667, 1.0, 0.0674], ["C", 0.3333, 0.3333, 0.0674], ["C", 0.5, 0.6667, 0.0674], ["C", 0.5, 0.1667, 0.0674], ["C", 0.6667, 0.5, 0.0674], ["C", 0.8333, 0.8333, 0.0674], ["C", 0.6667, 1.0, 0.0674], ["C", 0.8333, 0.3333, 0.0674], ["C", 0.0, 0.6667, 0.0674], ["C", 0.0, 0.1667, 0.0674], ["Si", 0.1667, 0.5, 0.108], ["Si", 0.3333, 0.8333, 0.108], ["Si", 0.1667, 1.0, 0.108], ["Si", 0.3333, 0.3333, 0.108], ["Si", 0.5, 0.6667, 0.108], ["Si", 0.5, 0.1667, 0.108], ["Si", 0.6667, 0.5, 0.108], ["Si", 0.8333, 0.8333, 0.108], ["Si", 0.6667, 1.0, 0.108], ["Si", 0.8333, 0.3333, 0.108], ["Si", 0.0, 0.6667, 0.108], ["Si", 0.0, 0.1667, 0.108], ["C", 0.1667, 0.6667, 0.1215], ["C", 0.3333, 0.0, 0.1215], ["C", 0.1667, 0.1667, 0.1215], ["C", 0.3333, 0.5, 0.1215], ["C", 0.5, 0.8333, 0.1215], ["C", 0.5, 0.3333, 0.1215], ["C", 0.6667, 0.6667, 0.1215], ["C", 0.8333, 0.0, 0.1215], ["C", 0.6667, 0.1667, 0.1215], ["C", 0.8333, 0.5, 0.1215], ["C", 0.0, 0.8333, 0.1215], ["C", 0.0, 0.3333, 0.1215], ["Si", 0.1667, 0.6667, 0.162], ["Si", 0.3333, 0.0, 0.162], ["Si", 0.1667, 0.1667, 0.162], ["Si", 0.3333, 0.5, 0.162], ["Si", 0.5, 0.8333, 0.162], ["Si", 0.5, 0.3333, 0.162], ["Si", 0.6667, 0.6667, 0.162], ["Si", 0.8333, 0.0, 0.162], ["Si", 0.6667, 0.1667, 0.162], ["Si", 0.8333, 0.5, 0.162], ["Si", 0.0, 0.8333, 0.162], ["Si", 0.0, 0.3333, 0.162], ["C", 1.0, 0.5, 0.1754], ["C", 0.1667, 0.8333, 0.1754], ["C", 0.0, 0.0, 0.1754], ["C", 0.1667, 0.3333, 0.1754], ["C", 0.3333, 0.6667, 0.1754], ["C", 0.3333, 0.1667, 0.1754], ["C", 0.5, 0.5, 0.1754], ["C", 0.6667, 0.8333, 0.1754], ["C", 0.5, 1.0, 0.1754], ["C", 0.6667, 0.3333, 0.1754], ["C", 0.8333, 0.6667, 0.1754], ["C", 0.8333, 0.1667, 0.1754], ["Si", 1.0, 0.5, 0.216], ["Si", 0.1667, 0.8333, 0.216], ["Si", 0.0, 0.0, 0.216], ["Si", 0.1667, 0.3333, 0.216], ["Si", 0.3333, 0.6667, 0.216], ["Si", 0.3333, 0.1667, 0.216], ["Si", 0.5, 0.5, 0.216], ["Si", 0.6667, 0.8333, 0.216], ["Si", 0.5, 1.0, 0.216], ["Si", 0.6667, 0.3333, 0.216], ["Si", 0.8333, 0.6667, 0.216], ["Si", 0.8333, 0.1667, 0.216], ["C", 0.1667, 0.6667, 0.2296], ["C", 0.3333, 0.0, 0.2296], ["C", 0.1667, 0.1667, 0.2296], ["C", 0.3333, 0.5, 0.2296], ["C", 0.5, 0.8333, 0.2296], ["C", 0.5, 0.3333, 0.2296], ["C", 0.6667, 0.6667, 0.2296], ["C", 0.8333, 0.0, 0.2296], ["C", 0.6667, 0.1667, 0.2296], ["C", 0.8333, 0.5, 0.2296], ["C", 0.0, 0.8333, 0.2296], ["C", 0.0, 0.3333, 0.2296], ["H", 0.1667, 0.6667, 0.2525], ["H", 0.3333, 0.0, 0.2525], ["H", 0.1667, 0.1667, 0.2525], ["H", 0.3333, 0.5, 0.2525], ["H", 0.5, 0.8333, 0.2525], ["H", 0.5, 0.3333, 0.2525], ["H", 0.6667, 0.6667, 0.2525], ["H", 0.8333, 0.0, 0.2525], ["H", 0.6667, 0.1667, 0.2525], ["H", 0.8333, 0.5, 0.2525], ["H", 0.0, 0.8333, 0.2525], ["H", 0.0, 0.3333, 0.2525], ["O", 0.9927, 0.0159, 0.9635], ["O", 0.1923, 0.9812, 0.7205], ["O", 0.666, 0.3109, 0.6217], ["O", 0.9896, 0.9994, 0.6201], ["Ti", 0.5173, 0.3299, 0.9468], ["O", 0.4954, 0.5221, 0.6215], ["O", 0.0795, 0.7328, 0.8276], ["O", 0.098, 0.4963, 0.8346], ["Ti", 0.9753, 0.3312, 0.9402], ["Ti", 0.1541, 0.6515, 0.6432], ["Ti", 0.6931, 0.9764, 0.8817], ["O", 0.7892, 0.2848, 0.8231], ["O", 0.1258, 0.61, 0.6825], ["Si", 0.3628, 0.2834, 0.7977], ["Ti", 0.8662, 0.8558, 0.7632], ["O", 0.8018, 0.5579, 0.8143], ["O", 0.834, 0.1748, 0.7392], ["O", 0.1804, 0.2117, 0.6798], ["Ti", 0.8799, 0.803, 0.869], ["O", 0.9065, 0.8278, 0.8285], ["O", 0.3746, 0.4987, 0.6796], ["O", 0.6288, 0.8199, 0.9646], ["O", 0.2925, 0.7443, 0.9182], ["O", 0.3655, 0.1731, 0.8704], ["Ti", 0.8321, 0.8283, 0.6459], ["O", 0.7334, 0.843, 0.8662], ["O", 0.5359, 0.8524, 0.9038], ["O", 0.8878, 0.4032, 0.9099], ["O", 0.9718, 0.7736, 0.7776], ["O", 0.4973, 0.9786, 0.9645], ["O", 0.9519, 0.1582, 0.8394], ["O", 0.2472, 0.6954, 0.7938], ["Ti", 0.6898, 0.3664, 0.8071], ["O", 0.1894, 0.4556, 0.7216], ["O", 0.4329, 0.7263, 0.7576], ["O", 0.3951, 0.4476, 0.792], ["O", 0.517, 0.0205, 0.6226], ["O", 0.0177, 0.5152, 0.9652], ["O", 0.7284, 0.4063, 0.709], ["Ti", 0.3092, 0.3678, 0.7086], ["O", 0.0074, 0.5074, 0.6235], ["O", 0.397, 0.2451, 0.7104], ["Si", 0.9406, 0.7153, 0.8099], ["Si", 0.6578, 0.1659, 0.6359], ["O", 0.4561, 0.4888, 0.7337], ["O", 0.6629, 0.3371, 0.9672], ["O", 0.0329, 0.328, 0.7835], ["Ti", 0.7494, 0.2943, 0.736], ["O", 0.6354, 0.1702, 0.6695], ["O", 0.5606, 0.3998, 0.6655], ["O", 0.7226, 0.5249, 0.9203], ["Ti", 0.4844, 0.8267, 0.9447], ["O", 0.3279, 0.6829, 0.9667], ["O", 0.4996, 0.2952, 0.8162], ["Ti", 0.5695, 0.2769, 0.691], ["O", 0.0612, 0.994, 0.8654], ["O", 0.6941, 0.8444, 0.6233], ["O", 0.3605, 0.9394, 0.7625], ["Ti", 0.1429, 0.1467, 0.6433], ["O", 0.3081, 0.6582, 0.6243], ["Si", 0.7964, 0.4696, 0.8941], ["Ti", 0.4897, 0.5946, 0.7644], ["O", 0.9641, 0.4405, 0.7309], ["O", 0.1224, 0.2023, 0.7318], ["O", 0.0434, 0.2426, 0.9183], ["O", 0.8421, 0.1973, 0.9646], ["O", 0.1593, 0.8076, 0.6244], ["O", 0.9936, 0.9592, 0.6699], ["Ti", 0.1461, 0.6921, 0.9446], ["O", 0.1372, 0.3556, 0.9651], ["O", 0.6833, 0.7164, 0.7707], ["O", 0.5101, 0.2177, 0.9164], ["O", 0.709, 0.3468, 0.7702], ["O", 0.8774, 0.8301, 0.9134], ["Ti", 0.0715, 0.036, 0.7069], ["O", 0.5576, 0.1509, 0.7262], ["O", 0.5031, 0.4832, 0.9646], ["O", 0.2114, 0.1833, 0.8158], ["Si", 0.118, 0.5595, 0.7157], ["O", 0.3503, 0.1956, 0.7686], ["Ti", 0.0221, 0.2944, 0.7443], ["O", 0.3615, 0.1894, 0.9662], ["Si", 0.5216, 0.1982, 0.8823], ["O", 0.7015, 0.7155, 0.672], ["O", 0.8396, 0.6886, 0.6235], ["O", 0.1895, 0.6972, 0.7369], ["Si", 0.8533, 0.6871, 0.9315], ["O", 0.1759, 0.8389, 0.9672], ["Ti", 0.994, 0.0529, 0.9256], ["Ti", 0.3672, 0.09, 0.7403], ["O", 0.8024, 0.1633, 0.6234], ["O", 0.9048, 0.9168, 0.7273], ["Si", 0.1862, 0.6657, 0.8256], ["O", 0.0026, 0.6871, 0.9246], ["O", 0.17, 0.0802, 0.9148], ["O", 0.2991, 0.1533, 0.6244], ["O", 0.8326, 0.6914, 0.9654], ["Si", 0.3093, 0.77, 0.7621], ["Ti", 0.9716, 0.3186, 0.8193], ["Ti", 0.0229, 0.0539, 0.8222], ["O", 0.8616, 0.6228, 0.875], ["Si", 0.2116, 0.0473, 0.8834], ["O", 0.8121, 0.0392, 0.9088], ["Ti", 0.5372, 0.5489, 0.6594], ["Ti", 0.3647, 0.8495, 0.883], ["O", 0.1486, 0.3003, 0.6235], ["O", 0.6677, 0.3474, 0.8734], ["O", 0.2373, 0.91, 0.886], ["O", 0.9351, 0.0131, 0.7881], ["O", 0.3127, 0.7473, 0.8507], ["O", 0.5381, 0.0531, 0.8751]]}, "structure_after_r2scan": {"lattice_angstrom": [[9.228, 5.328, 0.0], [-9.228, 5.328, 0.0], [0.0, 0.0, 46.619]], "sites_fractional": [["Si", 0.9994, 0.4979, 0.5879], ["Si", 0.165, 0.8277, 0.589], ["Si", 0.9983, 0.999, 0.5849], ["Si", 0.1635, 0.3265, 0.5886], ["Si", 0.3301, 0.6626, 0.5885], ["Si", 0.3287, 0.1623, 0.5882], ["Si", 0.4999, 0.5006, 0.5876], ["Si", 0.6707, 0.8335, 0.5883], ["Si", 0.5003, 0.999, 0.5873], ["Si", 0.665, 0.3289, 0.5868], ["Si", 0.8332, 0.6677, 0.5881], ["Si", 0.8292, 0.164, 0.5874], ["C", 0.1656, 0.664, 0.574], ["C", 0.3313, 0.9964, 0.5754], ["C", 0.1663, 0.1649, 0.5732], ["C", 0.3301, 0.4964, 0.5752], ["C", 0.4995, 0.83, 0.5758], ["C", 0.4975, 0.3308, 0.5752], ["C", 0.667, 0.666, 0.5741], ["C", 0.8319, 0.0002, 0.5734], ["C", 0.665, 0.1641, 0.5725], ["C", 0.8325, 0.4994, 0.5753], ["C", 0.001, 0.8315, 0.5743], ["C", 0.9985, 0.3307, 0.5752], ["Si", 0.1665, 0.6663, 0.5339], ["Si", 0.3325, 0.9992, 0.5343], ["Si", 0.167, 0.1668, 0.5334], ["Si", 0.3322, 0.4992, 0.5343], ["Si", 0.5, 0.8324, 0.5345], ["Si", 0.4992, 0.3325, 0.5342], ["Si", 0.6669, 0.6668, 0.534], ["Si", 0.8326, 0.0002, 0.5335], ["Si", 0.6664, 0.166, 0.5332], ["Si", 0.8333, 0.5002, 0.5342], ["Si", 0.0005, 0.8326, 0.5339], ["Si", 0.9999, 0.3328, 0.5342], ["C", 0.1667, 0.5, 0.5204], ["C", 0.3333, 0.8333, 0.5204], ["C", 0.1667, 1.0, 0.5204], ["C", 0.3333, 0.3333, 0.5204], ["C", 0.5, 0.6667, 0.5204], ["C", 0.5, 0.1667, 0.5204], ["C", 0.6667, 0.5, 0.5204], ["C", 0.8333, 0.8333, 0.5204], ["C", 0.6667, 1.0, 0.5204], ["C", 0.8333, 0.3333, 0.5204], ["C", 0.0, 0.6667, 0.5204], ["C", 0.0, 0.1667, 0.5204], ["Si", 0.1667, 0.5, 0.4798], ["Si", 0.3333, 0.8333, 0.4798], ["Si", 0.1667, 1.0, 0.4798], ["Si", 0.3333, 0.3333, 0.4798], ["Si", 0.5, 0.6667, 0.4798], ["Si", 0.5, 0.1667, 0.4798], ["Si", 0.6667, 0.5, 0.4798], ["Si", 0.8333, 0.8333, 0.4798], ["Si", 0.6667, 1.0, 0.4798], ["Si", 0.8333, 0.3333, 0.4798], ["Si", 0.0, 0.6667, 0.4798], ["Si", 0.0, 0.1667, 0.4798], ["C", 0.1667, 0.6667, 0.4663], ["C", 0.3333, 0.0, 0.4663], ["C", 0.1667, 0.1667, 0.4663], ["C", 0.3333, 0.5, 0.4663], ["C", 0.5, 0.8333, 0.4663], ["C", 0.5, 0.3333, 0.4663], ["C", 0.6667, 0.6667, 0.4663], ["C", 0.8333, 0.0, 0.4663], ["C", 0.6667, 0.1667, 0.4663], ["C", 0.8333, 0.5, 0.4663], ["C", 0.0, 0.8333, 0.4663], ["C", 0.0, 0.3333, 0.4663], ["Si", 0.1667, 0.6667, 0.4258], ["Si", 0.3333, 0.0, 0.4258], ["Si", 0.1667, 0.1667, 0.4258], ["Si", 0.3333, 0.5, 0.4258], ["Si", 0.5, 0.8333, 0.4258], ["Si", 0.5, 0.3333, 0.4258], ["Si", 0.6667, 0.6667, 0.4258], ["Si", 0.8333, 0.0, 0.4258], ["Si", 0.6667, 0.1667, 0.4258], ["Si", 0.8333, 0.5, 0.4258], ["Si", 0.0, 0.8333, 0.4258], ["Si", 0.0, 0.3333, 0.4258], ["C", 1.0, 0.5, 0.4124], ["C", 0.1667, 0.8333, 0.4124], ["C", 0.0, 0.0, 0.4124], ["C", 0.1667, 0.3333, 0.4124], ["C", 0.3333, 0.6667, 0.4124], ["C", 0.3333, 0.1667, 0.4124], ["C", 0.5, 0.5, 0.4124], ["C", 0.6667, 0.8333, 0.4124], ["C", 0.5, 1.0, 0.4124], ["C", 0.6667, 0.3333, 0.4124], ["C", 0.8333, 0.6667, 0.4124], ["C", 0.8333, 0.1667, 0.4124], ["Si", 1.0, 0.5, 0.3718], ["Si", 0.1667, 0.8333, 0.3718], ["Si", 0.0, 0.0, 0.3718], ["Si", 0.1667, 0.3333, 0.3718], ["Si", 0.3333, 0.6667, 0.3718], ["Si", 0.3333, 0.1667, 0.3718], ["Si", 0.5, 0.5, 0.3718], ["Si", 0.6667, 0.8333, 0.3718], ["Si", 0.5, 1.0, 0.3718], ["Si", 0.6667, 0.3333, 0.3718], ["Si", 0.8333, 0.6667, 0.3718], ["Si", 0.8333, 0.1667, 0.3718], ["C", 0.1667, 0.6667, 0.3583], ["C", 0.3333, 0.0, 0.3583], ["C", 0.1667, 0.1667, 0.3583], ["C", 0.3333, 0.5, 0.3583], ["C", 0.5, 0.8333, 0.3583], ["C", 0.5, 0.3333, 0.3583], ["C", 0.6667, 0.6667, 0.3583], ["C", 0.8333, 0.0, 0.3583], ["C", 0.6667, 0.1667, 0.3583], ["C", 0.8333, 0.5, 0.3583], ["C", 0.0, 0.8333, 0.3583], ["C", 0.0, 0.3333, 0.3583], ["H", 0.1667, 0.6667, 0.3353], ["H", 0.3333, 0.0, 0.3353], ["H", 0.1667, 0.1667, 0.3353], ["H", 0.3333, 0.5, 0.3353], ["H", 0.5, 0.8333, 0.3353], ["H", 0.5, 0.3333, 0.3353], ["H", 0.6667, 0.6667, 0.3353], ["H", 0.8333, 0.0, 0.3353], ["H", 0.6667, 0.1667, 0.3353], ["H", 0.8333, 0.5, 0.3353], ["H", 0.0, 0.8333, 0.3353], ["H", 0.0, 0.3333, 0.3353], ["Si", 0.0027, 0.5023, 0.001], ["Si", 0.1691, 0.8373, 0.0018], ["Si", 0.0008, 0.0043, 0.9988], ["Si", 0.1636, 0.3389, 0.9989], ["Si", 0.3338, 0.6679, 0.0021], ["Si", 0.337, 0.1709, 0.0005], ["Si", 0.5009, 0.4981, 0.999], ["Si", 0.6628, 0.8314, 0.9998], ["Si", 0.5002, 0.9986, 0.9998], ["Si", 0.6673, 0.3344, 0.0018], ["Si", 0.8342, 0.6711, 0.9998], ["Si", 0.8345, 0.1713, 0.9996], ["C", 0.1671, 0.6686, 0.0146], ["C", 0.3361, 0.0031, 0.0135], ["C", 0.1674, 0.1706, 0.012], ["C", 0.3347, 0.5006, 0.0128], ["C", 0.5003, 0.8344, 0.0145], ["C", 0.5016, 0.3354, 0.0148], ["C", 0.6665, 0.6672, 0.0128], ["C", 0.832, 0.0011, 0.0119], ["C", 0.6664, 0.166, 0.0131], ["C", 0.8356, 0.504, 0.013], ["C", 0.0009, 0.8374, 0.013], ["C", 0.9984, 0.3351, 0.0143], ["Si", 0.1665, 0.6666, 0.0546], ["Si", 0.3343, 0.0007, 0.0541], ["Si", 0.1667, 0.1675, 0.0533], ["Si", 0.3337, 0.4995, 0.0537], ["Si", 0.5002, 0.8336, 0.0545], ["Si", 0.5, 0.3338, 0.0544], ["Si", 0.6662, 0.6664, 0.0537], ["Si", 0.8329, 0.0001, 0.0534], ["Si", 0.6664, 0.1659, 0.054], ["Si", 0.8338, 0.5008, 0.054], ["Si", 0.9999, 0.8343, 0.0539], ["Si", 0.9996, 0.3334, 0.0543], ["C", 0.1667, 0.5, 0.0674], ["C", 0.3333, 0.8333, 0.0674], ["C", 0.1667, 1.0, 0.0674], ["C", 0.3333, 0.3333, 0.0674], ["C", 0.5, 0.6667, 0.0674], ["C", 0.5, 0.1667, 0.0674], ["C", 0.6667, 0.5, 0.0674], ["C", 0.8333, 0.8333, 0.0674], ["C", 0.6667, 1.0, 0.0674], ["C", 0.8333, 0.3333, 0.0674], ["C", 0.0, 0.6667, 0.0674], ["C", 0.0, 0.1667, 0.0674], ["Si", 0.1667, 0.5, 0.108], ["Si", 0.3333, 0.8333, 0.108], ["Si", 0.1667, 1.0, 0.108], ["Si", 0.3333, 0.3333, 0.108], ["Si", 0.5, 0.6667, 0.108], ["Si", 0.5, 0.1667, 0.108], ["Si", 0.6667, 0.5, 0.108], ["Si", 0.8333, 0.8333, 0.108], ["Si", 0.6667, 1.0, 0.108], ["Si", 0.8333, 0.3333, 0.108], ["Si", 0.0, 0.6667, 0.108], ["Si", 0.0, 0.1667, 0.108], ["C", 0.1667, 0.6667, 0.1215], ["C", 0.3333, 0.0, 0.1215], ["C", 0.1667, 0.1667, 0.1215], ["C", 0.3333, 0.5, 0.1215], ["C", 0.5, 0.8333, 0.1215], ["C", 0.5, 0.3333, 0.1215], ["C", 0.6667, 0.6667, 0.1215], ["C", 0.8333, 0.0, 0.1215], ["C", 0.6667, 0.1667, 0.1215], ["C", 0.8333, 0.5, 0.1215], ["C", 0.0, 0.8333, 0.1215], ["C", 0.0, 0.3333, 0.1215], ["Si", 0.1667, 0.6667, 0.162], ["Si", 0.3333, 0.0, 0.162], ["Si", 0.1667, 0.1667, 0.162], ["Si", 0.3333, 0.5, 0.162], ["Si", 0.5, 0.8333, 0.162], ["Si", 0.5, 0.3333, 0.162], ["Si", 0.6667, 0.6667, 0.162], ["Si", 0.8333, 0.0, 0.162], ["Si", 0.6667, 0.1667, 0.162], ["Si", 0.8333, 0.5, 0.162], ["Si", 0.0, 0.8333, 0.162], ["Si", 0.0, 0.3333, 0.162], ["C", 1.0, 0.5, 0.1754], ["C", 0.1667, 0.8333, 0.1754], ["C", 0.0, 0.0, 0.1754], ["C", 0.1667, 0.3333, 0.1754], ["C", 0.3333, 0.6667, 0.1754], ["C", 0.3333, 0.1667, 0.1754], ["C", 0.5, 0.5, 0.1754], ["C", 0.6667, 0.8333, 0.1754], ["C", 0.5, 1.0, 0.1754], ["C", 0.6667, 0.3333, 0.1754], ["C", 0.8333, 0.6667, 0.1754], ["C", 0.8333, 0.1667, 0.1754], ["Si", 1.0, 0.5, 0.216], ["Si", 0.1667, 0.8333, 0.216], ["Si", 0.0, 0.0, 0.216], ["Si", 0.1667, 0.3333, 0.216], ["Si", 0.3333, 0.6667, 0.216], ["Si", 0.3333, 0.1667, 0.216], ["Si", 0.5, 0.5, 0.216], ["Si", 0.6667, 0.8333, 0.216], ["Si", 0.5, 1.0, 0.216], ["Si", 0.6667, 0.3333, 0.216], ["Si", 0.8333, 0.6667, 0.216], ["Si", 0.8333, 0.1667, 0.216], ["C", 0.1667, 0.6667, 0.2296], ["C", 0.3333, 0.0, 0.2296], ["C", 0.1667, 0.1667, 0.2296], ["C", 0.3333, 0.5, 0.2296], ["C", 0.5, 0.8333, 0.2296], ["C", 0.5, 0.3333, 0.2296], ["C", 0.6667, 0.6667, 0.2296], ["C", 0.8333, 0.0, 0.2296], ["C", 0.6667, 0.1667, 0.2296], ["C", 0.8333, 0.5, 0.2296], ["C", 0.0, 0.8333, 0.2296], ["C", 0.0, 0.3333, 0.2296], ["H", 0.1667, 0.6667, 0.2525], ["H", 0.3333, 0.0, 0.2525], ["H", 0.1667, 0.1667, 0.2525], ["H", 0.3333, 0.5, 0.2525], ["H", 0.5, 0.8333, 0.2525], ["H", 0.5, 0.3333, 0.2525], ["H", 0.6667, 0.6667, 0.2525], ["H", 0.8333, 0.0, 0.2525], ["H", 0.6667, 0.1667, 0.2525], ["H", 0.8333, 0.5, 0.2525], ["H", 0.0, 0.8333, 0.2525], ["H", 0.0, 0.3333, 0.2525], ["O", 0.9969, 0.01, 0.9635], ["O", 0.2257, 0.9731, 0.7169], ["O", 0.6664, 0.3062, 0.6213], ["O", 0.994, 0.0005, 0.6199], ["Ti", 0.5172, 0.3245, 0.9469], ["O", 0.5027, 0.5134, 0.622], ["O", 0.0952, 0.7136, 0.83], ["O", 0.1324, 0.4869, 0.8336], ["Ti", 0.9818, 0.3254, 0.9405], ["Ti", 0.1589, 0.6486, 0.6431], ["Ti", 0.6985, 0.9652, 0.8819], ["O", 0.8178, 0.2674, 0.8249], ["O", 0.1375, 0.5991, 0.6827], ["Si", 0.3912, 0.2601, 0.7974], ["Ti", 0.8953, 0.8341, 0.7629], ["O", 0.8225, 0.5374, 0.814], ["O", 0.8621, 0.1639, 0.7356], ["O", 0.2047, 0.2029, 0.6798], ["Ti", 0.887, 0.7924, 0.8682], ["O", 0.9183, 0.8078, 0.828], ["O", 0.397, 0.491, 0.6798], ["O", 0.6342, 0.817, 0.9645], ["O", 0.2981, 0.7351, 0.9183], ["O", 0.3731, 0.1636, 0.8699], ["Ti", 0.8394, 0.831, 0.6452], ["O", 0.7432, 0.8393, 0.8649], ["O", 0.5433, 0.8418, 0.9046], ["O", 0.8969, 0.3979, 0.9097], ["O", 0.0026, 0.7567, 0.7789], ["O", 0.5002, 0.9763, 0.9641], ["O", 0.9879, 0.1485, 0.8375], ["O", 0.2674, 0.6968, 0.7941], ["Ti", 0.716, 0.3439, 0.8083], ["O", 0.2045, 0.4355, 0.7188], ["O", 0.4615, 0.7109, 0.7616], ["O", 0.4267, 0.4262, 0.7933], ["O", 0.5194, 0.0185, 0.6222], ["O", 0.02, 0.5118, 0.9651], ["O", 0.7634, 0.4029, 0.7098], ["Ti", 0.332, 0.3564, 0.7075], ["O", 0.0118, 0.5065, 0.6233], ["O", 0.4262, 0.2399, 0.7096], ["Si", 0.96, 0.6962, 0.811], ["Si", 0.6619, 0.1625, 0.635], ["O", 0.4747, 0.477, 0.7345], ["O", 0.6637, 0.3318, 0.9668], ["O", 0.0539, 0.3109, 0.7829], ["Ti", 0.7776, 0.2837, 0.7359], ["O", 0.6475, 0.1661, 0.6688], ["O", 0.6026, 0.4136, 0.6666], ["O", 0.7307, 0.5198, 0.9196], ["Ti", 0.49, 0.8234, 0.945], ["O", 0.3309, 0.6794, 0.9667], ["O", 0.5229, 0.2629, 0.8162], ["Ti", 0.6004, 0.2817, 0.6912], ["O", 0.0719, 0.9773, 0.8641], ["O", 0.6992, 0.843, 0.6229], ["O", 0.3948, 0.929, 0.76], ["Ti", 0.1518, 0.1451, 0.6428], ["O", 0.3112, 0.6564, 0.624], ["Si", 0.8036, 0.4617, 0.8941], ["Ti", 0.517, 0.576, 0.766], ["O", 0.9913, 0.4335, 0.7326], ["O", 0.1461, 0.1869, 0.7317], ["O", 0.0474, 0.234, 0.9185], ["O", 0.8443, 0.1922, 0.9642], ["O", 0.1621, 0.8046, 0.6244], ["O", 0.0081, 0.9576, 0.6695], ["Ti", 0.1524, 0.6884, 0.9449], ["O", 0.1417, 0.3543, 0.965], ["O", 0.7135, 0.6921, 0.7701], ["O", 0.5147, 0.2159, 0.9162], ["O", 0.7369, 0.324, 0.7716], ["O", 0.8838, 0.822, 0.9126], ["Ti", 0.0962, 0.0236, 0.7058], ["O", 0.5876, 0.1447, 0.7253], ["O", 0.5051, 0.4804, 0.964], ["O", 0.237, 0.1566, 0.8142], ["Si", 0.1403, 0.5477, 0.7153], ["O", 0.3798, 0.1814, 0.7672], ["Ti", 0.0478, 0.2811, 0.7434], ["O", 0.3601, 0.1836, 0.9657], ["Si", 0.5288, 0.1906, 0.8825], ["O", 0.7118, 0.7217, 0.6721], ["O", 0.8407, 0.6877, 0.6233], ["O", 0.2274, 0.6837, 0.7363], ["Si", 0.8606, 0.681, 0.9311], ["O", 0.1776, 0.8361, 0.9667], ["Ti", 0.0003, 0.0456, 0.9257], ["Ti", 0.3961, 0.0774, 0.7383], ["O", 0.8059, 0.1612, 0.6225], ["O", 0.9351, 0.8944, 0.7272], ["Si", 0.21, 0.6572, 0.8261], ["O", 0.0104, 0.6818, 0.9239], ["O", 0.1748, 0.073, 0.9137], ["O", 0.303, 0.1497, 0.6235], ["O", 0.837, 0.6859, 0.9649], ["Si", 0.3399, 0.7592, 0.7625], ["Ti", 0.0023, 0.3079, 0.8191], ["Ti", 0.0472, 0.0359, 0.8206], ["O", 0.8686, 0.6133, 0.8743], ["Si", 0.22, 0.0371, 0.8831], ["O", 0.8201, 0.03, 0.9086], ["Ti", 0.5596, 0.5492, 0.6591], ["Ti", 0.374, 0.8402, 0.8837], ["O", 0.1535, 0.2978, 0.6236], ["O", 0.6767, 0.3378, 0.8732], ["O", 0.2469, 0.9009, 0.8859], ["O", 0.9587, 0.9949, 0.7866], ["O", 0.3369, 0.7419, 0.851], ["O", 0.5453, 0.0448, 0.8763]]}, "definitions": "The barrier for holes is the channel's valence edge less the insulator's, and that for electrons is the insulator's conduction edge less the channel's. By our own rule, the glass's valence edge passes over one filled level for every 20 anions, which in oxides usually puts it 0.2 to 0.7 eV under the highest, and with nitrogen can put it further. Its conduction edge passes over up to as many empty levels that are spread over fewer than ten atoms.", "run_times": ["r²SCAN and HSE06 on the channel's crystal (8 atoms): 8 s on 16 vCPUs (Intel Xeon).", "melt, quench and vibrations of the glass with PET-MAD, 6 runs (108 atoms): 1,566 to 6,342 s each on 4 vCPUs (AMD EPYC, Intel Xeon).", "r²SCAN relaxation of the glass in the DFT code, 6 runs (108 atoms): 240 to 844 s each on 16 vCPUs (AMD EPYC, Intel Xeon).", "levels of the glass in the DFT code, once with HSE06 and twice with dielectric-dependent PBE0, 6 runs (108 atoms): 323 to 597 s each on 16 vCPUs (AMD EPYC, Intel Xeon).", "melt and quench of the insulator on the channel with PET-MAD, 10 runs (279 atoms): 758 to 2,045 s each on 16 vCPUs (AMD EPYC, Intel Xeon).", "r²SCAN relaxation of the stack in the DFT code, 10 runs (375 atoms): 203 to 342 s each on 16 vCPUs (AMD EPYC, Intel Xeon)."]}